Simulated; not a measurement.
{"formula": "Rb2Zn3(SeO3)4", "space_group": "P2_1/c", "property": "the band gap in LAK, TASK, mTASK or HLE17, semilocal stand-ins for a hybrid", "method": {"name": "a meta-GGA made for gaps, starting from the crystal as relaxed in r²SCAN", "program": "VASP 6.6.1", "settings": {"functional": "LAK"}, "run_in": "LAK", "in_general": "Each meta-GGA is self-consistent on the ground state's structure and magnetic order, without spin–orbit coupling. Against measured gaps, our mean signed errors for s–p semiconductors and for insulators over 4.5 eV were: TASK +0.1 and −0.5 eV, mTASK +0.4 and +0.5, LAK −0.2 and −2.4, HLE17 −0.3 and −1.7, and r²SCAN −0.6 and −2.5. All were low for oxides with empty d shells, and TASK averaged −0.7 in oxides and fluorides. VASP gives the levels, and our own scripts find the band edges. Any check in GPAW calls Libxc through a wrapper of our own for LAK and HLE17, and makes some of its PAW files afresh."}, "structure": {"cell": {"a": 14.11, "b": 7.082, "c": 14.855, "beta": 94.82}, "sites": [["Rb", "4e", 0.0032, 0.1271, 0.3352], ["Rb", "4e", 0.4953, 0.6605, 0.1717], ["Zn", "4e", 0.1043, 0.1572, 0.0776], ["Zn", "4e", 0.2591, 0.1081, 0.7727], ["Zn", "4e", 0.3864, 0.118, 0.0799], ["Se", "4e", 0.1193, 0.6083, 0.404], ["Se", "4e", 0.2457, 0.5569, 0.7257], ["Se", "4e", 0.255, 0.0119, 0.5581], ["Se", "4e", 0.3841, 0.6705, 0.4064], ["O", "4e", 0.016, 0.7222, 0.3705], ["O", "4e", 0.0781, 0.0909, 0.9501], ["O", "4e", 0.1432, 0.0788, 0.5779], ["O", "4e", 0.1464, 0.532, 0.3008], ["O", "4e", 0.1752, 0.5602, 0.6268], ["O", "4e", 0.2057, 0.1396, 0.2767], ["O", "4e", 0.3005, 0.2109, 0.5146], ["O", "4e", 0.3104, 0.4956, 0.1647], ["O", "4e", 0.3547, 0.0142, 0.1972], ["O", "4e", 0.3715, 0.0458, 0.8566], ["O", "4e", 0.4067, 0.6196, 0.5176], ["O", "4e", 0.4927, 0.7427, 0.3773]], "relaxed_in": "r²SCAN", "starting_structure": "a measured one from the Crystallography Open Database"}, "values": {"band_gap_in_LAK_in_eV": 4.57, "excess_of_the_least_direct_gap_over_the_band_gap_in_LAK_in_eV": 0.06}, "notes_on_the_results": {"notes": ["Band gap in LAK, by VASP, on the structure that r²SCAN gave: 4.57 eV, indirect, from Γ to a point near k = (0.44, 0.33, 0.03). The least direct gap is 4.63 eV, at a point near k = (0.32, 0.36, −0.02). Here k is in the reciprocal axes of the conventional cell.", "Band gap in r²SCAN itself, by our DFT code in the ground state: 4.60 eV, indirect, from Γ to a point near k = (0.44, 0.32, 0.04)."]}, "run_times": {"this_calculation": ["VASP, LAK ground state and band-edge search (84 atoms, 8 k-points): 2.8 h on 60 vCPUs (AMD EPYC)."]}}